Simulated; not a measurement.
{"formula": "Ba2SrTc2N6", "space_group": "C2/m", "property": "band gap", "method": {"name": "HSE06, without phonons or spin–orbit coupling, but for the values that name the coupling", "program": "dft", "known_error": "In our tests on 150 semiconductors to which it gave 1 to 4 eV, HSE06 missed the measured gap by 0.3 eV on average, and was up to about 1 eV too narrow in ionic ones."}, "notes": ["HSE06's band edges were sought on its k-mesh, at points where the ground state's bands lie at or near their edges, and where its own levels pointed to a narrower gap. So a place that symmetry doesn't fix is usually taken from those bands, and is only rough.", "Coordinates of k are in the reciprocal axes of the conventional cell."], "structure": {"cell": {"a": 10.874, "b": 6.229, "c": 7.314, "beta": 121.73}, "sites": [["Ba", "4i", 0.2104, 0, 0.6908], ["Sr", "2a", 0, 0, 0], ["Tc", "4i", 0.4696, 0, 0.3001], ["N", "4i", 0.2805, 0, 0.1335], ["N", "8j", 0.0599, 0.2657, 0.3004]], "relaxed_in": "r²SCAN", "starting_structure": "a calculated one from the Alexandria database"}, "values": {"band_gap_eV": 2.68, "gap_type": "indirect", "valence_top_at": "zone-boundary point k = (0, 0, 0.5)", "conduction_bottom_at": "near k = (0, 0.6, 0)", "least_direct_gap_eV": 2.87, "least_direct_gap_at": "near k = (1, 0.27, 0)", "band_gap_with_spin_orbit_eV": 2.68}, "ground_state": {"method": "r²SCAN", "program": "dft", "energy_above_hull_meV_per_atom": 8, "band_gap_eV": 1.8, "magnetic_order": "none"}, "notes_on_the_results": {"notes": ["Spin–orbit coupling doesn't change the gap in r²SCAN on this structure, and so is taken not to change HSE06's."]}, "run_times": {"this_property": ["HSE06 single point with band energies (11 atoms, 48 k-points, bands at 6 k-points): 19 s on 16 vCPUs (Intel Xeon).", "r²SCAN+SOC single point with band energies (11 atoms, 48 k-points, with a search for the band edges over many further k-points): 12 s on 16 vCPUs (Intel Xeon).", "Together these used 8.3 vCPU-minutes.", "Of these, the runs added for a study of the band edges with spin–orbit coupling (methods run: r²SCAN+SOC) used 3.2 vCPU-minutes.", "A calculation may also rest on runs that weren't added for it."]}}